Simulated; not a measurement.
{"formula": "Sc6N5", "space_group": "C2/m", "property": "surface energy and work function", "of": {"face": "(0 1 0)", "termination": "half a plane of Sc2N, with Sc2N2 at 1.63 Å beneath it as cut"}, "method": {"name": "r²SCAN on a slab", "program": "dft", "known_error": "In our r²SCAN tests, work functions were 0.2 eV too low on average and up to 0.7 (37 faces of 16 crystals), and five elements' mean surface energies within 21% of measurement; compounds' are untested."}, "notes": ["The surface stress is rough: in our test on one face of a metal, it went from 0.8 to 1.9 N/m with the mesh and the thickness.", "The cut leaves half of one plane on each side, and a face that ends in a whole plane can have very different values.", "The cut breaks 48.5 Sc–Sc (3.12 to 3.34 Å) and 20.8 Sc–N (2.26 to 2.28 Å) bonds per nm², for the two new faces together.", "The slab is bare and stoichiometric. A learned potential (PET-OMat) chose its cut and starting positions, from which r²SCAN relaxed it. A reconstruction may have been missed, and no other thickness was tried."], "values": {"surface_energy_J_per_m2": 1.93, "work_function_eV": 2.64, "tensile_surface_stress_averaged_over_directions_N_per_m": 0.2, "outer_atoms_move_out_from_slab_middle_A": {"Sc": -0.18, "N": -0.2}}, "structure": {"cell": {"a": 5.537, "b": 9.57, "c": 5.535, "beta": 109.65}, "sites": [["Sc", "4i", 0.2388, 0, 0.7618], ["Sc", "8j", 0.2411, 0.1741, 0.2462], ["N", "2a", 0, 0, 0], ["N", "4g", 0, 0.3333, 0], ["N", "4h", 0, 0.1668, 0.5]], "relaxed_in": "r²SCAN", "starting_structure": "a calculated one, made by putting other elements into a structure from the Materials Project or the Crystallography Open Database and relaxing it with the learned potential PET-OMat", "slab": {"atoms": 66, "thickness_A": 14.4, "surface_cell": {"a": 6.38, "b": 9.05, "gamma": 90.0}}}, "ground_state": {"method": "r²SCAN", "program": "dft", "energy_above_hull_meV_per_atom": 0, "magnetic_order": "none"}, "run_times": {"this_property": ["The learned potential PET-OMat, first guess at the structure, which DFT may not use (11 atoms): 8 s on 4 vCPUs (Intel Xeon).", "The learned potential PET-OMat, screening and relaxations of candidate slabs, 3 runs (at most 112 atoms): from 30 s (1 face) to 3.9 min (17 faces) on 16 vCPUs (AMD EPYC), summing to 5.2 min.", "r²SCAN relaxation in a fixed cell (55 atoms, 24 k-points, cell with vacuum, 5 steps): 35 s on 16 vCPUs (AMD EPYC).", "r²SCAN relaxation in a fixed cell (55 atoms, 24 k-points, cell with vacuum, 5 steps): 4 s on one H100 GPU.", "r²SCAN single point, 4 runs: from 39 s (11 atoms, 1,566 k-points) to 74 s (55 atoms, 54 k-points, cell with vacuum) on 16 vCPUs (AMD EPYC), summing to 3.9 min.", "r²SCAN relaxation in a fixed cell (66 atoms, 24 k-points, cell with vacuum, 5 steps): 86 s on 16 vCPUs (AMD EPYC).", "r²SCAN single point, 2 runs: 65 s (22 atoms, 756 k-points) and 85 s (66 atoms, 54 k-points, cell with vacuum) on 16 vCPUs (AMD EPYC).", "Together these used 3.6 vCPU-hours and 4 s of an H100.", "These runs were for 3 cuts of its faces together."]}}